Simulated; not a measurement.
{"formula": "CaPtO3", "space_group": "Cmcm", "property": "the elastic constants, and the bulk, shear and Young's moduli", "method": {"name": "small strains, starting from the crystal as relaxed in PBE+D3", "program": "our DFT code", "run_in": "PBE+D3", "as_run": ["Our DFT code strained the relaxed crystal, in PBE+D3."], "in_general": "The cell is strained slightly along each independent direction, its atoms are relaxed, and the elastic constants are read from the stresses, in the ground state's own method and magnetic order. The moduli are Hill's means for a dense polycrystal at 0 K. They say how a perfect crystal gives at first, and nothing of when it yields or breaks. Our DFT code, VASP or ABINIT gives the forces and stresses, and our own scripts fit the constants to them. Outside our DFT code they also relax the atoms, and they correct VASP's stress for its cutoff."}, "notes": ["Our DFT code strained the relaxed crystal, in PBE+D3."], "structure": {"cell": {"a": 3.157, "b": 9.875, "c": 7.366}, "sites": [["Ca", "4c", 0, 0.2496, 0.25], ["Pt", "4a", 0, 0, 0], ["O", "4c", 0, 0.9157, 0.25], ["O", "8f", 0, 0.3712, 0.547]], "relaxed_in": "PBE+D3", "starting_structure": "a measured one from the Crystallography Open Database"}, "values": {"bulk_modulus_in_GPa": 159, "shear_modulus_in_GPa": 74, "Young's_modulus_in_GPa": 193}, "notes_on_the_results": {"notes": ["Elastic constants in GPa (atoms relaxed under strains of about 1%, x along a and y in the plane of a and b): C₁₁ = 346, C₁₂ = 94.5, C₁₃ = 64.8, C₂₂ = 218, C₂₃ = 122, C₃₃ = 313, C₄₄ = 66.4, C₅₅ = 45.9, C₆₆ = 85.2.", "A polycrystal, by Hill's mean: bulk modulus 159 GPa, shear modulus 74.4 GPa, Young's modulus 193 GPa, Poisson's ratio 0.30."]}, "run_times": {"this_calculation": ["Our DFT code, PBE+D3 relaxation in a fixed cell for the elastic constants, 7 runs (10 atoms, 162 k-points): from 5 s (1 step) to 12 s (4 steps) on 4 vCPUs (AMD EPYC), summing to 65 s."]}}